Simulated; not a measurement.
{"formula": "Fe2SeS", "space_group": "P4mm", "property": "electronic permittivity and Born charges", "method": {"name": "HSE06 perturbation theory, with the ions held, on the structure from r²SCAN+rVV10, in its magnetic order and averaged over that order's domains", "program": "dft", "known_error": "In our tests of HSE06 on 15 magnetic insulators, beside four in which it gave no value or didn't finish, the electronic permittivity was typically 6% from the measured one, and no crystal's mean error was much over 10%, except in two compounds of Eu, whose values were 20 and 51% too high, but no tested crystal was made of layers or chains."}, "notes": ["The indices and the reflectance, at normal incidence, hold well below the gap and above the vibrations, and the polarisability is by Clausius and Mossotti's relation. A single permittivity is a mean over directions, and the single index and the reflectance follow from the mean electronic permittivity. The principal indices are listed lowest first, and the birefringence is their spread.", "Tensors have x along a and y in the plane of a and b, and a Born tensor is that of the atom at its site's listed position, with a row for each direction of the field.", "The structure's stability wasn't tested in HSE06.", "The remaining notes are on the crystal's structure and ground state.", "In square sheets of Fe in tetrahedra, r²SCAN gives moments that are too large, and often a gap. Real crystals with such sheets are mostly metals, with smaller moments or, as in FeSe and LiFeAs, no magnetic order.", "r²SCAN+rVV10 can choose the wrong magnetic order, or give one to a crystal that really has none."], "caution": "Some of these results are doubtful; see the notes after them.", "values": {"electronic_permittivity": 11.5, "refractive_index": 3.39, "principal_refractive_indices": [2.181, 3.853, 3.853], "birefringence": 1.672, "reflectance_below_the_gap": 0.296, "electronic_polarisability_Å3_per_formula_unit": 14.6, "electronic_permittivity_tensor": [[14.8, 0, 0], [0, 14.8, 0], [0, 0, 4.76]], "born_charges_e": [{"site": "Fe", "mean": 0.81, "tensor": [[0.84, 0, 0], [0, 0.98, 0], [0, 0, 0.62]]}, {"site": "Se", "mean": -0.73, "tensor": [[-0.81, 0, 0], [0, -0.81, 0], [0, 0, -0.58]]}, {"site": "S", "mean": -0.89, "tensor": [[-1.01, 0, 0], [0, -1.01, 0], [0, 0, -0.66]]}]}, "structure": {"cell": {"a": 3.865, "c": 5.261}, "sites": [["Fe", "2c", 0.5, 0, 0], ["Se", "1a", 0, 0, 0.277], ["S", "1b", 0.5, 0.5, 0.7657]], "relaxed_in": "r²SCAN+rVV10", "starting_structure": "a calculated one from the Alexandria database"}, "ground_state": {"method": "r²SCAN+rVV10", "program": "dft", "energy_above_hull_meV_per_atom": 0, "magnetic_order": "antiferromagnetic"}, "notes_on_the_results": {"notes": ["Where the gap without exact exchange is narrow or closed, as it is here, HSE06's electronic permittivity can be far off.", "The remaining notes are on the crystal's structure and ground state.", "The crystal's relaxation moved far from the starting structure.", "The crystal's relaxation began in space group Pm with 4 atoms in the primitive cell, and ended within 0.03 Å of the higher symmetry of space group P4mm.", "In its magnetic order, a distortion strains the crystal by up to 2.3%, which is averaged out in the structure that is given."]}, "run_times": {"this_property": ["HSE06 single point (8 atoms, 4×4×4 k-mesh, spin-polarised): 53 s on 16 vCPUs (Intel Xeon).", "HSE06 DFPT permittivity and Born charges with their ground state (8 atoms, 4×4×4 k-mesh, 4×4×4 k-mesh for the field's response in a reduced basis, 384-point k-mesh for the sum of the electric susceptibility, 18-point k-mesh for the exact exchange in that response, spin-polarised): 1.7 h on 32 vCPUs (Intel Xeon).", "Together these used 54 vCPU-hours."]}}